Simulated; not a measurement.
{"formula": "RbCoZrSe3", "space_group": "P2_1/m", "property": "magnetic ground state among collinear orders", "method": {"name": "r²SCAN+rVV10", "program": "dft", "known_error": "On insulators without a U in our tests, it told rightly whether a magnet has a net moment or is an antiferromagnet in 124 of 135, missed measured ordered moments by 0.4 μB on average, and gave an order to 9 of 22 that really have none. Its competing phases and elements may have used any of our builds. Put on one zero, their energies agreed within 0.13 meV per atom in nine of ten, but about one magnetic run in fifty ended in another state."}, "notes": ["The moments are spins alone, and a site's is that within a sphere whose radius is about 0.4 of its atom's shortest bond.", "r²SCAN's large moments can open a gap in a chalcogenide or pnictide of Fe, Co or Ni that is really a metal, as FeSe is, though a real gap may also be over twice as wide."], "caution": "Some of these results are doubtful; see the notes after them.", "values": {"magnetic_order": "antiferromagnetic", "kind_of_order_is_decided_in_this_method": true, "net_moment_μB_per_formula_unit": 0.0, "site_moments_μB": {"Co": [1.82, -1.82], "Zr": [0.06, -0.06]}, "list_of_orders": [{"order": "spins opposed in 3/4 of the Co–Co pairs at 2.59 Å, 1/4 at 8.66 Å and 1/4 at 8.77 Å", "energy_meV_per_magnetic_atom": -37}, {"order": "the ground state's order (spins opposed in all of the Co–Co pairs at 2.59 Å, all at 8.66 Å and all at 8.77 Å)", "energy_meV_per_magnetic_atom": -34}, {"order": "spins opposed in all of the Co–Co pairs at 2.59 Å, all at 8.66 Å and none at 8.77 Å", "energy_meV_per_magnetic_atom": -34}, {"order": "spins opposed in all of the Co–Co pairs at 2.59 Å, none at 8.66 Å and all at 8.77 Å", "energy_meV_per_magnetic_atom": -34}, {"order": "parallel spins", "energy_meV_per_magnetic_atom": 0}]}, "structure": {"cell": {"a": 9.029, "b": 3.844, "c": 9.703, "beta": 113.46}, "sites": [["Rb", "2e", 0.2312, 0.25, 0.2531], ["Co", "2e", 0.0812, 0.25, 0.6057], ["Zr", "2e", 0.692, 0.25, 0.164], ["Se", "2e", 0.1131, 0.25, 0.8643], ["Se", "2e", 0.5292, 0.25, 0.8531], ["Se", "2e", 0.7865, 0.25, 0.4587]], "relaxed_in": "r²SCAN+rVV10", "starting_structure": "a calculated one from the Alexandria database"}, "ground_state": {"method": "r²SCAN+rVV10", "program": "dft", "energy_above_hull_meV_per_atom": 0}, "notes_on_the_results": {"notes": ["By their coarse meshes of k-points, the list's energies can be several meV off.", "Spins are opposed in all of the Co–Co pairs at 2.77 Å and in none at 3.84 Å. The spins form alternating (010) layers, 1.9 Å apart.", "This is the lowest state found from 11 collinear starts. The list's distances and energies, per Co, are from rougher runs with fewer k-points, on the structure relaxed from parallel spins. With the two compared states relaxed and with the full k-points, this state lies 73 meV per Co below parallel spins. The order that is lowest in the list ends 0.9 meV per Co above this one. The list leaves out further states, from −34 up.", "This order ends lower than in the list, after a relaxation that strains the crystal by up to 1.1% and shifts atoms by up to 0.13 Å."]}}